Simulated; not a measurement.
{"material": "amorphous SiO₂/largely crystalline HfO₂ with an oxide layer of 75% Sc and 25% Al", "family": "dipole layers between amorphous silica and largely crystalline hafnia", "design": {"dopant": "Sc", "codopant": "Al", "share": 25}, "added_cations_1e14_per_cm2": {"Al": 1.81, "Sc": 5.44}, "method": "Learned potentials made this structure. NEP89 quenched the two films, and PET-MAD relaxed them, and then, with every mass set to 25 u, melted the middle of the stack at 5000 K, held it at 3200 K for 4.5 ps, cooled it to 1400 K in 9 ps and then to 100 K, and relaxed it. r²SCAN at 500 eV (PAW, Γ point, dipole correction) then relaxed it for up to 12 steps, towards 0.12 eV/Å. Atoms tagged 0 stayed where the potentials put them, and those tagged 2 moved as one body. The undoped stacks' and crystalline oxides' values were calculated beforehand in the DFT code, with the same PAW files. A threshold shift is the vacuum step of a blank, which is the same stack with a layer of HfO₂, less this stack's.", "check_against_measurements": "This method missed its check: for six elements, differences between mean shifts were 0.32 V off, where 0.25 was allowed and predicting no change gives 0.44. That supports a large change's direction, and not its size. The other quantities are unchecked. Measured with Al alone, in other stacks: +40 mV for each 10¹⁴/cm² (Suarez-Segovia et al., IEEE Electron Device Letters), and +0.12 V for 0.56 nm of its oxide (Zheng et al., IEEE Transactions on Electron Devices, 2022). Measured with Sc alone, in other stacks: −0.05 V for a whole film of its oxide, with fixed charge taken out (Adachi et al., ECS Transactions 11(4), 157, 2007).", "limits": "There is no silicon channel, gate metal or fixed charge, and the layer was put at the interface by hand. The potentials have no explicit long-range electrostatics. PET-MAD's energies favour large dipoles more than r²SCAN's do, so it probably exaggerates differences between layers. The slab's free faces can set its gap. The melt's height is fixed by an assumed volume for each oxide, which the added thickness mostly repeats.", "note": "This is one small glass. Its step scatters from glass to glass by 0.6 to 1.2 V, depending on the layer, so only the mean of many is a prediction. A state's shares are as the DFT code divides it among the atoms, and another division would give other shares.", "zero_of_the_shifts": "The blank only adds HfO₂ to HfO₂, which should shift nothing, yet its vacuum step lies 0.26 ± 0.05 V from that of the stack with no layer, for an unknown cause. So the zero of these shifts is unsure by about that much, and those from the blank were mostly more negative than the measured ones. This layer's mean shift is negative from the blank and positive from the stack with no layer, so the calculation doesn't show which way it moves a threshold.", "threshold_shift_of_all_cells_V": {"mean": -0.063, "standard_error": 0.067, "cells": 127, "mean_from_the_stack_with_no_layer": 0.198}, "r2SCAN": {"vacuum_step_hafnia_less_silica_eV": -1.671, "slab_gap_eV": 4.092, "highest_filled_state_shares": {"O": 0.94, "Si": 0.01, "Hf": 0.03, "Al": 0.0, "Sc": 0.02}, "lowest_empty_state_shares": {"O": 0.39, "Si": 0.0, "Hf": 0.6, "Al": 0.0, "Sc": 0.01}, "threshold_shift_V": -0.234, "largest_force_left_eV_per_angstrom": 0.096, "dopants": {"Al": {"effective_coordination_number": 3.95, "oxygen_bond_angstrom": 1.769, "share_of_its_oxygens_on_Si": 0.33, "share_of_its_oxygens_on_Hf": 0.33}, "Sc": {"effective_coordination_number": 4.47, "oxygen_bond_angstrom": 2.048, "share_of_its_oxygens_on_Si": 0.41, "share_of_its_oxygens_on_Hf": 0.45}}, "Si_O_Si_bridges": 43, "oxygens_on_one_Si": 10, "O_O_bonds": 0}, "structure_from_the_learned_potentials": {"cell_angstrom": [10.5, 10.5, 29.0], "elements": "O O O O O Si O Si O O O O Si O Si O Si O Si O O O O Si O Si Si Si O Si O O O Si O Si Si O Si Si O O Si O O Si O Si O O O O O O O Si Si O O O O Si O O O O O O Si O O Si O Hf O O O O Hf Hf O O Hf O O Hf O O Hf O Hf O O O O O Hf O Hf O O O O O O O Hf O O O Hf Hf Hf O O Hf O Hf Hf O O O Hf Hf Hf O O O O O O Hf Hf Hf O O Hf O O O O O O Hf Al Al O O O Sc O O Sc Sc Sc O Sc O Sc O O O O O", "tags": "00010111010101100110000000010110111000000010110111001100010111111011110112222121121122112121222212112222122121122112121222111122211211121111121211111111111111111111", "positions_angstrom": [[1.98, 3.914, 8.091], [7.871, 2.614, 8.209], [5.545, 5.747, 6.713], [5.187, 7.815, 10.471], [4.013, 0.08, 6.133], [1.865, 2.557, 11.326], [4.527, 5.228, 10.762], [0.55, 5.275, 11.585], [9.98, 6.447, 5.331], [8.882, 1.024, 10.112], [4.756, 4.007, 8.48], [7.216, 0.925, 12.004], [0.583, 4.335, 8.82], [7.069, 9.623, 10.056], [3.208, 0.184, 12.366], [0.914, 9.46, 9.07], [7.845, 2.907, 6.594], [8.752, 7.111, 13.985], [1.918, 0.122, 9.677], [8.814, 4.104, 6.073], [8.344, 1.584, 5.758], [6.611, 7.559, 8.39], [1.002, 4.284, 5.677], [5.262, 9.753, 6.749], [1.362, 9.98, 6.557], [8.335, 0.04, 6.281], [10.143, 5.045, 6.172], [8.689, 5.59, 14.493], [5.351, 8.254, 6.125], [4.533, 6.362, 14.145], [10.157, 4.848, 14.551], [2.798, 0.661, 8.384], [9.486, 5.679, 11.54], [8.098, 10.434, 11.051], [3.082, 3.165, 10.494], [9.176, 7.733, 5.97], [5.084, 4.227, 6.911], [10.095, 8.07, 7.266], [2.203, 3.553, 6.503], [0.196, 9.522, 7.622], [6.27, 3.27, 6.343], [4.989, 9.603, 8.336], [5.841, 1.769, 12.014], [9.394, 0.018, 7.536], [2.785, 10.071, 13.778], [4.53, 3.762, 10.066], [2.123, 1.965, 6.198], [5.506, 6.421, 11.243], [9.072, 9.438, 11.855], [7.001, 5.84, 11.003], [6.756, 10.362, 6.62], [8.835, 9.25, 5.352], [5.351, 6.721, 12.81], [1.748, 6.116, 16.096], [10.26, 2.956, 8.993], [2.582, 0.539, 6.785], [6.294, 7.138, 6.843], [4.727, 0.578, 12.097], [7.734, 7.048, 6.162], [7.441, 7.958, 17.641], [8.299, 3.53, 10.77], [8.087, 4.869, 11.696], [3.172, 7.222, 14.234], [0.935, 3.71, 12.02], [1.201, 1.415, 10.383], [10.331, 5.324, 7.774], [5.594, 2.67, 10.647], [1.026, 5.269, 10.05], [8.779, 2.525, 9.557], [5.751, 2.778, 13.238], [3.7, 4.014, 6.095], [5.957, 8.705, 9.346], [0.305, 8.923, 14.598], [1.816, 7.365, 22.141], [5.314, 0.682, 23.669], [0.066, 0.996, 21.842], [5.313, 3.489, 23.607], [2.984, 7.919, 17.629], [8.817, 2.115, 22.136], [6.336, 9.619, 16.776], [6.812, 5.509, 18.542], [1.814, 0.682, 23.664], [1.674, 0.995, 18.3], [8.846, 7.75, 19.974], [5.317, 8.742, 23.615], [5.317, 7.366, 22.145], [1.884, 0.079, 16.426], [10.496, 7.412, 17.985], [3.567, 10.031, 23.24], [3.916, 4.806, 14.05], [0.068, 10.033, 23.238], [1.81, 7.48, 19.957], [3.565, 0.997, 21.849], [8.816, 5.93, 23.666], [5.311, 5.929, 23.668], [7.07, 8.774, 21.664], [0.178, 8.698, 19.505], [0.066, 6.249, 21.847], [8.442, 1.178, 18.119], [5.246, 7.5, 20.091], [1.814, 5.929, 23.662], [3.565, 6.249, 21.846], [1.812, 3.49, 23.601], [7.065, 6.25, 21.854], [1.768, 2.282, 19.958], [3.559, 3.519, 21.651], [0.063, 4.778, 23.231], [6.148, 1.048, 17.164], [0.065, 8.77, 21.661], [8.34, 10.42, 16.407], [10.49, 3.69, 19.435], [3.562, 4.779, 23.233], [5.314, 2.115, 22.14], [5.348, 2.993, 19.851], [7.623, 10.363, 19.277], [7.067, 10.032, 23.245], [5.389, 3.645, 16.202], [1.814, 2.114, 22.133], [6.957, 8.539, 19.54], [1.819, 8.74, 23.61], [8.814, 3.491, 23.605], [0.061, 3.52, 21.648], [3.436, 3.598, 19.47], [1.797, 6.204, 17.999], [8.744, 6.182, 17.912], [7.801, 3.013, 17.821], [7.064, 3.523, 21.654], [7.066, 1.0, 21.855], [8.817, 8.742, 23.618], [0.037, 2.241, 17.875], [5.246, 9.417, 18.501], [7.064, 4.78, 23.238], [7.235, 3.797, 19.54], [3.624, 8.597, 19.386], [10.324, 10.258, 18.195], [8.82, 0.683, 23.666], [10.289, 10.178, 15.954], [2.071, 9.984, 19.497], [4.001, 1.861, 15.199], [5.429, 6.501, 15.46], [8.961, 4.994, 19.676], [3.574, 8.773, 21.659], [2.691, 9.987, 10.975], [8.817, 7.368, 22.146], [4.788, 3.331, 14.536], [4.795, 2.058, 16.791], [1.695, 4.777, 19.557], [10.443, 4.837, 17.633], [7.861, 4.721, 13.315], [10.041, 8.069, 12.964], [1.744, 3.411, 15.248], [2.412, 1.681, 12.608], [1.806, 5.362, 14.382], [3.018, 8.783, 15.466], [10.463, 3.447, 15.987], [10.479, 1.455, 15.16], [2.088, 1.482, 14.76], [1.118, 6.371, 12.606], [5.466, 5.421, 17.058], [4.864, 9.318, 15.611], [8.181, 5.521, 16.059], [8.839, 2.312, 20.011], [3.418, 2.129, 17.961], [3.762, 5.14, 18.185]]}, "structure_after_r2SCAN": {"cell_angstrom": [10.5, 10.5, 29.0], "elements": "O O O O O Si O Si O O O O Si O Si O Si O Si O O O O Si O Si Si Si O Si O O O Si O Si Si O Si Si O O Si O O Si O Si O O O O O O O Si Si O O O O Si O O O O O O Si O O Si O Hf O O O O Hf Hf O O Hf O O Hf O O Hf O Hf O O O O O Hf O Hf O O O O O O O Hf O O O Hf Hf Hf O O Hf O Hf Hf O O O Hf Hf Hf O O O O O O Hf Hf Hf O O Hf O O O O O O Hf Al Al O O O Sc O O Sc Sc Sc O Sc O Sc O O O O O", "tags": "00010111010101100110000000010110111000000010110111001100010111111011110112222121121122112121222212112222122121122112121222111122211211121111121211111111111111111111", "positions_angstrom": [[1.98, 3.914, 8.091], [7.871, 2.614, 8.209], [5.545, 5.747, 6.713], [5.153, 7.77, 10.444], [4.013, 0.08, 6.133], [1.874, 2.506, 11.294], [4.497, 5.16, 10.767], [0.511, 5.213, 11.54], [9.98, 6.447, 5.331], [8.894, 0.966, 10.066], [4.756, 4.007, 8.48], [7.258, 0.882, 11.983], [0.583, 4.335, 8.82], [7.055, 9.582, 10.065], [3.245, 0.115, 12.3], [0.914, 9.46, 9.07], [7.845, 2.907, 6.594], [8.715, 6.998, 13.897], [1.921, 0.108, 9.657], [8.814, 4.104, 6.073], [8.344, 1.584, 5.758], [6.611, 7.559, 8.39], [1.002, 4.284, 5.677], [5.262, 9.753, 6.749], [1.362, 9.98, 6.557], [8.335, 0.04, 6.281], [10.143, 5.045, 6.172], [8.634, 5.471, 14.383], [5.351, 8.254, 6.125], [4.484, 6.223, 14.049], [10.087, 4.702, 14.408], [2.798, 0.661, 8.384], [9.448, 5.597, 11.447], [8.118, 10.385, 11.021], [3.062, 3.112, 10.431], [9.176, 7.733, 5.97], [5.084, 4.227, 6.911], [10.095, 8.07, 7.266], [2.203, 3.553, 6.503], [0.196, 9.522, 7.622], [6.27, 3.27, 6.343], [4.989, 9.603, 8.336], [5.862, 1.687, 11.981], [9.394, 0.018, 7.536], [2.728, 9.958, 13.653], [4.521, 3.706, 10.049], [2.123, 1.965, 6.198], [5.486, 6.364, 11.192], [9.099, 9.38, 11.806], [6.972, 5.783, 10.895], [6.756, 10.362, 6.62], [8.835, 9.25, 5.352], [5.366, 6.622, 12.768], [1.67, 5.93, 15.954], [10.26, 2.956, 8.993], [2.582, 0.539, 6.785], [6.294, 7.138, 6.843], [4.78, 0.468, 12.081], [7.734, 7.048, 6.162], [7.328, 7.732, 17.453], [8.262, 3.442, 10.747], [8.039, 4.806, 11.605], [3.11, 7.054, 14.09], [0.942, 3.664, 11.987], [1.171, 1.367, 10.385], [10.331, 5.324, 7.774], [5.568, 2.592, 10.622], [1.051, 5.269, 10.036], [8.787, 2.475, 9.535], [5.766, 2.684, 13.21], [3.7, 4.014, 6.095], [5.937, 8.686, 9.346], [0.342, 8.722, 14.509], [1.718, 7.127, 21.945], [5.215, 0.444, 23.472], [-0.033, 0.758, 21.646], [5.214, 3.252, 23.41], [2.9, 7.703, 17.453], [8.718, 1.877, 21.94], [6.252, 9.397, 16.569], [6.73, 5.306, 18.418], [1.715, 0.445, 23.468], [1.579, 0.784, 18.136], [8.745, 7.502, 19.765], [5.219, 8.505, 23.418], [5.219, 7.128, 21.949], [1.808, -0.095, 16.27], [10.413, 7.21, 17.809], [3.468, 9.793, 23.044], [3.881, 4.662, 13.952], [-0.031, 9.795, 23.042], [1.716, 7.253, 19.767], [3.467, 0.759, 21.652], [8.718, 5.692, 23.47], [5.213, 5.691, 23.472], [6.972, 8.536, 21.467], [0.089, 8.485, 19.314], [-0.033, 6.011, 21.65], [8.323, 0.951, 17.924], [5.138, 7.271, 19.893], [1.716, 5.691, 23.466], [3.467, 6.012, 21.65], [1.714, 3.252, 23.405], [6.967, 6.012, 21.657], [1.666, 2.051, 19.78], [3.461, 3.281, 21.455], [-0.035, 4.541, 23.034], [6.108, 0.829, 17.01], [-0.033, 8.532, 21.464], [8.267, 10.18, 16.215], [10.391, 3.455, 19.247], [3.464, 4.541, 23.036], [5.216, 1.877, 21.943], [5.256, 2.761, 19.652], [7.535, 10.126, 19.09], [6.969, 9.794, 23.048], [5.311, 3.479, 16.144], [1.716, 1.876, 21.936], [6.851, 8.314, 19.343], [1.721, 8.503, 23.414], [8.716, 3.253, 23.409], [-0.038, 3.282, 21.452], [3.343, 3.369, 19.289], [1.708, 5.98, 17.852], [8.669, 5.982, 17.789], [7.734, 2.813, 17.637], [6.966, 3.286, 21.457], [6.968, 0.762, 21.658], [8.719, 8.504, 23.422], [-0.04, 2.023, 17.672], [5.158, 9.2, 18.308], [6.966, 4.542, 23.041], [7.146, 3.573, 19.353], [3.538, 8.388, 19.193], [10.228, 10.055, 18.022], [8.722, 0.446, 23.469], [10.222, 10.011, 15.787], [1.969, 9.752, 19.304], [3.96, 1.705, 15.081], [5.344, 6.378, 15.385], [8.875, 4.757, 19.524], [3.476, 8.535, 21.462], [2.742, 9.955, 10.898], [8.719, 7.131, 21.95], [4.738, 3.195, 14.464], [4.75, 1.856, 16.669], [1.594, 4.533, 19.39], [10.352, 4.629, 17.475], [7.784, 4.645, 13.206], [10.022, 7.941, 12.869], [1.666, 3.248, 15.129], [2.48, 1.635, 12.546], [1.755, 5.191, 14.254], [2.892, 8.61, 15.308], [10.363, 3.257, 15.816], [10.422, 1.273, 14.968], [2.036, 1.327, 14.649], [1.042, 6.318, 12.563], [5.367, 5.279, 16.962], [4.742, 9.161, 15.451], [8.108, 5.354, 15.929], [8.744, 2.066, 19.815], [3.341, 1.895, 17.803], [3.668, 4.939, 18.058]]}, "run_times": ["melt and quench of 2 cells with the learned potential PET-MAD, 64 runs (164 atoms): 2,057 to 5,938 s each on 4 vCPUs (AMD EPYC, Intel Xeon).", "r²SCAN relaxation, 128 runs (164 atoms): 103 to 852 s each on 16 vCPUs (AMD EPYC, Intel Xeon).", "HSE06 single point, 4 runs (164 atoms): 403 to 654 s each on 16 vCPUs (AMD EPYC)."]}